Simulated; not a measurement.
{"formula": "KPdHfF7", "space_group": "Pnna", "property": "band gap", "method": {"name": "HSE06, without phonons or spin–orbit coupling", "program": "dft", "known_error": "In our one test on a magnet of a 4d or 5d metal HSE06's gap was about 2 eV wider than the measured one, and in 44 magnetic insulators of 3d metals it missed by 0.7 eV on average."}, "notes": ["Whether the gap is direct is judged in the zone of the magnetic cell, which is twice as large as the crystal's primitive cell and folds its bands.", "Excitations within a partly filled d shell can absorb light far below this gap.", "The remaining notes are on the crystal's structure and ground state.", "r²SCAN can choose the wrong magnetic order, or give one to a crystal that really has none."], "values": {"band_gap_eV": 4.07, "gap_type": "indirect, but nearly direct", "least_direct_gap_eV": 4.09, "band_gap_with_spin_orbit_eV": null}, "structure": {"cell": {"a": 11.438, "b": 7.937, "c": 6.317}, "sites": [["K", "4c", 0.25, 0, 0.2277], ["Pd", "4d", 0.598, 0.25, 0.25], ["Hf", "4d", 0.9064, 0.25, 0.25], ["F", "4d", 0.0806, 0.25, 0.25], ["F", "8e", 0.0472, 0.6731, 0.0523], ["F", "8e", 0.1063, 0.5121, 0.639], ["F", "8e", 0.2455, 0.7035, 0.9343]], "relaxed_in": "r²SCAN", "starting_structure": "a calculated one from the Materials Project"}, "ground_state": {"method": "r²SCAN", "program": "dft", "energy_above_hull_meV_per_atom": 16, "band_gap_eV": 2.26, "band_gap_with_spin_orbit_eV": 2.21, "magnetic_order": "antiferromagnetic"}, "notes_on_the_results": {"notes": ["HSE06 with spin–orbit coupling isn't set up here for magnets. The change that the coupling makes in r²SCAN would leave a gap of 4.02 eV, but what it does to this partly filled shell there needn't hold in HSE06."]}, "run_times": {"this_property": ["HSE06 single point with band energies (80 atoms, 4 k-points, bands at 1 k-point, spin-polarised): 97 s on 32 vCPUs (AMD EPYC)."]}}